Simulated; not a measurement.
{"formula": "Mg5Ag", "space_group": "P-62m", "property": "optical response and colour of a metal", "method": {"name": "r²SCAN", "program": "dft", "known_error": "In our tests on 21 metals, its reflectance near 633 nm missed the measured one by 4 percentage points in the median, but by 19 to 28 in copper, TiN and AuAl₂, and in an earlier test by 38 in VN."}, "notes": ["The spectrum is that of independent particles, without local fields or spin–orbit coupling. The free electrons' damping isn't calculated, but taken as 0.1 eV. The transitions between bands are smeared by 0.1 eV, and their lifetimes, which would smooth peaks and dips, are left out.", "A reflectance is a flat surface's at normal incidence, and the colour is that of its mirror reflection in daylight. They and ε are means over polarisations. The film is free-standing and has that mean ε, and the sunlight is AM1.5G. The sphere is far smaller than the wavelength, and a value for a range is a mean over photon energy.", "The lowest plasmon is taken as the first energy at which ε₁ rises through zero with an ε₂ under 2, or under 5 if that zero is sharp. The strongest peak of energy loss can lie far higher. Over 8 eV ε₁ often grazes zero, so the plasmon can be many eV wide, and another zero could have counted. Its energy hasn't been tested against measurement."], "structure": {"cell": {"a": 5.38, "c": 4.932}, "sites": [["Mg", "2c", "1/3", "2/3", 0], ["Mg", "3g", 0.3212, 0, 0.5], ["Ag", "1a", 0, 0, 0]], "relaxed_in": "r²SCAN", "starting_structure": "a calculated one from the Open Quantum Materials Database"}, "values": {"unscreened_plasma_energy_of_free_electrons_eV": 6.0, "least_unscreened_plasma_energy_over_polarisations_eV": 5.72, "polarisation_of_plasmon_and_onset": "along c", "lowest_plasmon_eV": 10.83, "interband_onset_eV": null, "reflectance_percent": {"450 nm": 88, "550 nm": 88, "633 nm": 87, "650 nm": 86}, "permittivity_at_633_nm": {"ε1": -36, "ε2": 18}, "interband_ε2": {"0.5 eV": 57, "0.75 eV": 24, "1 eV": 32, "1.25 eV": 99, "1.5 eV": 61, "2 eV": 16, "3 eV": 3.3, "5 eV": 0.77}, "plasmonic_quality_−ε1/ε2_at_633_nm": 2.0, "colour_CIELAB": {"L*": 95, "a*": 0, "b*": -1, "C*": 1}, "sunlight_absorbed_by_an_opaque_piece_percent": 17, "daylight_through_a_10_nm_film_percent": 18, "width_of_hyperbolic_range_eV": 0.0, "absorption_of_a_small_sphere_in_water_um2_per_um3": {"400 to 700 nm": 5.4, "700 to 1350 nm": 1.8}, "mean_interband_ε2_from_800_to_2500_nm": 55}, "ground_state": {"method": "r²SCAN", "program": "dft", "energy_above_hull_meV_per_atom": 29, "magnetic_order": "none"}, "notes_on_the_results": {"notes": ["The free electrons' plasma energy is 6.00 eV (5.7 across c and 6.5 along c). The plasmon is given for light polarised along c, where the crystal conducts best. That polarisation's ε₁ first rises through zero at 0.88 eV, but with an ε₂ of 29 that is too damped to count as a plasmon. The lowest zero that is sharp, or has little loss, is the plasmon at 10.83 eV.", "Up to 8 eV, the mean ε₂ of the transitions between bands has a local peak of 102 at 1.3 eV. For light polarised along c, the ε₂ of the transitions between bands is already over 1 at 0.3 eV, the lowest energy that is looked at, so no onset is given. But it falls under 1 higher up. Counting only energies below 5 eV, it stays there longest from 4.54 eV, and that stretch lasts up to 19 eV, as far as is looked. A clear window, in which it stays under 1 just above the plasmon, is looked for only where the plasmon lies under 5 eV.", "At 633 nm, depending on the polarisation, it reflects 88% across c and 85% along c, a contrast of 3 points.", "Between 0.5 and 5 eV, a small sphere of it in water absorbs with its most prominent peak at 0.93 eV, where its cross-section for each volume is 3.8 μm² per μm³ and ε is −5.7 + 22i for the polarisation that absorbs most. By 5 eV that cross-section has risen further, to 656. The sphere's plasmon needs ε₁ near −3.5 and a small ε₂.", "From 0.89 eV to 0.94 eV, ε₁ is negative for one polarisation and positive for another. But to count as hyperbolic it has to be larger in size than ε₂ in both, and no such range is 0.05 eV wide. Within that stretch it comes nearest at 0.93 eV, where ε is −5.7 + 22i across c and 11 + 35i along c."]}, "run_times": {"this_property": ["r²SCAN single point with independent-particle optics (6 atoms, 576 k-points, 71 bands, k·p interpolation between the k-points): 45 s on 4 vCPUs (AMD EPYC)."]}}